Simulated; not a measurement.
{"formula": "Ba6PtAg", "space_group": "P-31c", "property": "relaxed structure and formation energy", "method": {"name": "r²SCAN", "program": "our DFT code", "known_error": "On alloys and other crystals with few anions or none in our tests, it missed measured formation enthalpies by 0.05 eV per atom and volumes by 1.5% on average. Its competing phases and elements may have used any of our builds. Put on one zero, their energies agreed within 0.13 meV per atom in nine of ten, but about one magnetic run in fifty ended in another state."}, "notes": ["A learned potential took the relaxation's first steps, and DFT finished it. No distortion of lower symmetry was looked for, except any that an order of spins or orbitals brings, so the crystal may be unstable against one.", "The values with spin–orbit coupling rest on a further run, with no atom moved and the spins started along c. All the others leave it out. In our tests on six compounds, our DFT code and VASP differed by 0.01 eV per atom on average in the coupling's effect on the formation energy.", "The hull is built from a list of measured and predicted phases of these elements, in the same method. Most of those were relaxed by a learned potential and then loosely by DFT, which in a few left the potential's cell as it was.", "In our tests the cohesive energies of 22 transition metals missed by 0.4 eV per atom on average, and a compound carries its elements' errors in proportion.", "The states at the Fermi level are averaged over about 0.1 eV.", "The formation energy is relative to bcc Ba, fcc Pt and fcc Ag.", "Our list of phases has no other structure of this formula, so none was compared.", "r²SCAN can give a metal moments that are too large, or that the real one lacks, and can choose the wrong order."], "caution": "Some of these results are doubtful; see the notes after them.", "structure": {"cell": {"a": 8.001, "c": 15.326}, "sites": [["Ba", "12i", 0.0002, 0.3195, 0.6197], ["Pt", "2b", 0, 0, 0], ["Ag", "2c", "1/3", "2/3", 0.25]], "relaxed_in": "r²SCAN", "before_relaxation": {"source": "a calculated one from the Alexandria database", "space_group": "P-31c", "cell": {"a": 7.998, "c": 15.342}, "sites": [["Ba", "12i", 0.003, 0.3221, 0.6207], ["Pt", "2b", 0, 0, 0], ["Ag", "2c", "1/3", "2/3", 0.25]]}}, "values": {"formation_energy_eV_per_atom": -0.342, "energy_above_hull_meV_per_atom": 14, "cohesive_energy_eV_per_atom": 2.94, "band_gap_eV": 0.0, "states_at_fermi_level_per_eV_per_atom": 0.68, "unenhanced_sommerfeld_coefficient_mJ_per_K2_per_mol_of_atoms": 1.6, "density_g_per_cm3": 4.4, "volume_Å3_per_atom": 53.11, "magnetic_order": "ferromagnetic", "kind_of_order_is_decided_in_this_method": false, "net_moment_μB_per_formula_unit": 0.48, "formation_energy_with_spin_orbit_eV_per_atom": -0.327, "band_gap_with_spin_orbit_eV": 0.0, "states_at_fermi_level_with_spin_orbit_per_eV_per_atom": 0.67, "dimensions_of_bonding": 3, "is_polar": false, "nearest_neighbours_Å": {"Ba–Pt": 3.15, "Ba–Ag": 3.38}, "neighbours": {"Ba": "1 Pt at 3.15 Å and 1 Ag at 3.38 Å (Pt–Ba–Ag 134°)", "Pt": "6 Ba at 3.15 Å [octahedron]", "Ag": "6 Ba at 3.38 Å [octahedron]"}, "energy_above_that_mixture_meV_per_atom": 14}, "notes_on_the_results": {"notes": ["A rougher run with slight opposed spins ended close enough in energy to parallel spins that those may not be the lowest, so the kind of order isn't decided.", "The relaxed crystal is itself among the listed phases, one from Alexandria."]}, "run_times": {"relaxation_and_ground_state": ["The learned potential PET-MAD, first guess at the structure, which DFT may not use (16 atoms): 11 s on 4 vCPUs (AMD EPYC).", "Our DFT code, r²SCAN single point, 9 runs: from 19 s (16 atoms, 48 k-points, light settings) to 34 min (32 atoms, 24 k-points, spin-polarised, light settings) on 4 vCPUs, summing to 48 min.", "Our DFT code, r²SCAN relaxation, 3 runs (16 atoms): from 61 s (75 k-points, 4 steps) to 5.5 min (75 k-points, spin-polarised, 4 steps) on 4 vCPUs (Intel Xeon 6975P-C), summing to 7.7 min.", "Our DFT code, r²SCAN relaxation (16 atoms, 144 k-points, spin-polarised, 2 steps): 86 s on 16 vCPUs (AMD EPYC).", "Our DFT code, r²SCAN single point with band energies (16 atoms, 144 k-points, bands at 51 k-points, spin-polarised): 61 s on 16 vCPUs (AMD EPYC).", "Our DFT code, r²SCAN single point with density of states (16 atoms, 32 k-points, 256-point k-mesh for the density of states, spin-polarised): 4.2 min on 4 vCPUs (Intel Xeon Platinum 8259CL).", "Our DFT code, r²SCAN+SOC single point with density of states (16 atoms, 32 k-points, 256-point k-mesh for the density of states): 9 s on one H100 GPU.", "Together these used 4.6 vCPU-hours and 9 s of an H100."]}}